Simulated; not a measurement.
{"formula": "NdPS", "space_group": "Pnma", "property": "point defect", "of": {"defect": "interstitial H"}, "method": {"name": "HSE06 supercell at one k-point, with the atoms held where r²SCAN left them after a search in PBEsol, and corrected for its size", "program": "VASP 6.6.1, with our DFT code for the band gap and the permittivities, and pydefect 0.10.1 for the correction", "known_error": "Hydrogen's levels were 0.09 eV from measured ones on average in eight semiconductors."}, "notes": ["Charges from +1 to −1 were calculated, in a supercell of 96 atoms whose images lie 11.2 Å apart. There, at one mean-value k-point, away from Γ, VASP relaxed 15 defect structures with PBEsol, and then, with r²SCAN, the best at each charge that the defect held. A relaxation stops, often at its first step in the second functional, once it is predicted to gain under 4 meV more in the first or 8 meV in the second, and that gain is counted. One that runs out of steps may have up to 50 meV left. The size correction (after Kumagai and Oba) uses a static permittivity of 15.6 to 17.6 by axis.", "Only its likeliest places were calculated, so a lower one may have been missed. Only the nearest neighbours are listed, so longer bonds may be left out.", "A shallow level's depth isn't the hybrid's own, since the model takes its mass and permittivity from the study in r²SCAN.", "The remaining notes are on the crystal's structure and ground state.", "Nd is calculated as trivalent, with its 4f electrons held in the core, so their moment and levels are left out. Its PAW file is pslibrary's, regenerated with an added f projector that was set by agreement with VASP."], "caution": "Some of these results are doubtful; see the notes after them.", "values": {"host_band_gap_eV": 0.76, "stable_charges": [1, 0], "transition_levels": [{"charges": "+1/0", "above_valence_band_eV": 0.75, "below_conduction_band_eV": 0.02, "kind": "shallow donor"}]}, "structure": {"cell": {"a": 5.586, "b": 5.517, "c": 17.196}, "sites": [["Nd", "4c", 0.0164, 0.25, 0.148], ["Nd", "4c", 0.483, 0.25, 0.8626], ["P", "8d", 0.1949, 0.5451, 0.9972], ["S", "4c", 0.0124, 0.25, 0.3175], ["S", "4c", 0.4844, 0.25, 0.6894]], "relaxed_in": "r²SCAN", "starting_structure": "a calculated one from the Materials Project"}, "ground_state": {"method": "r²SCAN", "program": "our DFT code", "energy_above_hull_meV_per_atom": 0, "magnetic_order_without_4f_moments": "none"}, "notes_on_the_results": {"notes": ["VASP then ran HSE06 on two of the defect's structures and on the perfect cell, with the atoms held. Those are the states that were stable in r²SCAN or might become so, and the hybrid hasn't tested any other charge. The valence-band top is the perfect cell's highest level, moved by r²SCAN's step from its k-point to the true top, and the gap of 0.8 eV is HSE06's by our DFT code. The 4f electrons of Nd are held in the core, so any band edge, level or trapping that they would bring is left out.", "As the Fermi level rises through the gap, the defect's charge goes from +1 to 0. (+1/0) is shallow: no deeper state of its electron was found, and a hydrogen-like model with a calculated band mass of 0.32 free-electron masses binds it by roughly 0.016 eV. No negative state was found to be stable in the gap.", "Counting from the valence-band top, the study from r²SCAN's energies, in the same gap, has (+1/0) shallow, about 0.016 eV from the conduction-band bottom by a hydrogen-like model.", "At a charge of +1, it has 1 P at 1.45 Å.", "In HSE06 some of the charge is in a band at a charge of 0, so that state is left out.", "These further numbers aren't settled. A state at a charge of 0 isn't counted, since some of the charge is in a band. If it is counted, then by HSE06's own states, at +1 and 0, (+1/0) lies 0.23 eV inside the conduction band. The energy of so spread an electron depends on the cell. At its one k-point, the perfect crystal's lowest empty level lies 0.45 eV above the conduction-band bottom, and the electron gains up to 0.06 eV by exchange with itself.", "The remaining notes are on the crystal's structure and ground state.", "Learned potentials relaxed some other structures of this formula and put them higher, and DFT didn't calculate them, so one may still be lower.", "In r²SCAN, a gap as narrow as this crystal's is often half the real one, or less."]}, "run_times": {"this_property": ["Our DFT code, r²SCAN single point (24 atoms, 18 k-points): 12 s on 4 vCPUs (AMD EPYC).", "Our DFT code, HSE06 single point with band energies (24 atoms, 36 k-points, bands at 5 k-points): 7.1 min on 32 vCPUs (AMD EPYC).", "Our DFT code, r²SCAN single point with band energies (24 atoms, 36 k-points, bands at 4 k-points): 25 s on 4 vCPUs (AMD EPYC).", "Our DFT code, r²SCAN DFPT Γ-point phonons, permittivity and Born charges with their ground state (24 atoms, 50 k-points, 6×6×6 k-mesh for the field's response in a reduced basis): 22 min on 16 vCPUs (AMD EPYC).", "pydefect, finite-size charge corrections, 24 runs: 2 to 7 s each on 4 vCPUs (AMD EPYC), summing to 74 s.", "Its runs, timed or not, include those on the perfect crystal, and the semilocal search for the defect's structures."]}}